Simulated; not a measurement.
{"fragment": "MoOI2", "formula": "MoOI2", "face": "Mo₃Si(110)", "about": "Part of a network of reactions for the thermal atomic layer deposition of Mo3Si on itself. The slab was cut from the crystal at rev-vdW-DF2's lattice (a = 4.891 Å), and is 6.7 Å thick, with its lowest 44% of atoms held and Si outermost. In rev-vdW-DF2 it had the lowest surface energy of 15 endings of 5 low-index faces that aren't polar, each in its smallest cell, at chemical potentials midway between those of the film's equilibria with its two neighbouring solids. In rev-vdW-DF2's tests of this slab with Cl, CO and an adatom, a finer k-mesh than the energies' moved an energy of adsorption by up to 0.008 eV (0.5%), a wider cell (where the site was the same) by 0.005 eV (0.3%), and more held layers by 0.05 eV (3.1%), where the percentages are of those energies' mean size.", "method": "Plane-wave PAW DFT. rev-vdW-DF2 made the structures and vibrations, from starts that learned potentials proposed, and r²SCAN+rVV10, optB88-vdW and RPBE are single points on those structures. optB88-vdW is close kin to rev-vdW-DF2, so their agreement shows little, and RPBE has no dispersion, so it binds large fragments too weakly. A star marks what is adsorbed. Each fragment is alone in its cell on a clean face, where a film that grows is crowded and rough. Energies are electronic, with no zero-point energy unless they say so. The slab is Mo48Si24, with its lowest 32 atoms held, in a cell of 1.35 nm² by 22.5 Å, with a dipole correction. Its k-mesh is 2×2 shifted for structures and 3×3 shifted for energies, which are extrapolated from a Gaussian smearing of 0.2 eV. Each energy had a search for lower electronic states. rev-vdW-DF2's also tested for a magnet, and the other methods have spin only where it found one. Free molecules and solids were relaxed in rev-vdW-DF2 too, in cells and meshes of their own, and each method has one cutoff for them and the slab. Atoms count as bonded within 1.22 times the sum of their covalent radii plus 0.1 Å, and hollows of different stacking aren't told apart. Wavenumbers are with the slab held still, so by the reduced mass the stretch of a bond to one of its atoms is too low, by up to about half where that atom is much the lighter.", "search": "The learned potential PET-MAD relaxed 112 starts, which were made by docking it at random sites. It then tried 64 changes to the lowest. Another learned potential relaxed 144 more starts. DFT relaxed 2 of the proposed structures.", "known_errors": ["Against 9 binding energies of H, O and small molecules on Ru, Rh and Ir, derived from measurements, the mean absolute error was 0.33 eV (29% of the mean size) in rev-vdW-DF2, 0.49 (43%) in r²SCAN+rVV10, 0.33 (29%) in optB88-vdW and 0.29 (25%) in RPBE. In rev-vdW-DF2, all of them were too strong. RPBE's error is mostly that of NH₃ and two alkanes, which it binds too weakly or not at all. In rev-vdW-DF2, 7 differences between them of over 0.2 eV (0.61 on average) were 25% off, and 100% had the right sign. So rev-vdW-DF2 missed our pass mark (0.2 eV and 25%, with differences under 50% off and 85% right in sign). Trends between faces are barely tested. No measured case had a halogen, a precursor or a large ligand, or was on Mo or a compound.", "In all 26 whole reactions that were checked against tabulated enthalpies (of metal halides, carbonyls and RuO₄), all four methods put the way from the gaseous precursor to the film too far uphill, by a mean 1.6 to 1.9 eV a molecule (47% to 57% of the mean size). Their spread doesn't show this error, and how it's shared among the steps is unknown.", "A random 75 early fragments were searched again, about three times as hard and from another seed. In rev-vdW-DF2 that found a state over 0.1 eV lower (3% of a mean formation energy) in 6 of them, by at most 0.8 eV. The larger ones among them had had about 50 to 65 starts on PET-MAD, where later ones have 112."], "first_starts_that_became_something_else_on_PET-MAD": {"MoOI* + I*": 20, "MoI2* + O*": 2}, "adsorption_energy_eV": {"reaction": "MoOI2(g) → MoOI2*", "unpaired_electrons_in_the_gas": 2, "rev-vdW-DF2": -4.75, "r²SCAN+rVV10": -4.69, "optB88-vdW": -4.61, "RPBE": -2.82, "range": "1.93 eV, 46% of their mean size (0.14 eV without RPBE)", "signs": "agree"}, "formation_energy_eV": {"reaction": "Mo(solid) + 2 HI(g) + H2O(g) → MoOI2* + 2 H2(g)", "rev-vdW-DF2": -3.8, "r²SCAN+rVV10": -3.89, "optB88-vdW": -3.96, "RPBE": -2.39, "range": "1.57 eV, 45% of their mean size (0.16 eV without RPBE)", "signs": "agree"}, "desorption": {"about": "Whole, by detailed balance with an ideal gas, assuming that every collision sticks with no barrier, on 15 sites a nm². It may react sooner. The adsorbate's atoms vibrate harmonically on a rigid slab, with imaginary modes and those under 50 cm⁻¹ raised to that, which understates the entropy of what is loosely bound.", "°C": [200, 300, 400], "rev-vdW-DF2_zero_point_change_on_adsorbing_eV": 0.03, "free_energy_of_adsorption_at_10_Pa_eV": {"rev-vdW-DF2": [-3.2, -2.89, -2.58], "r²SCAN+rVV10": [-3.14, -2.82, -2.52], "optB88-vdW": [-3.06, -2.75, -2.44], "RPBE": [-1.26, -0.95, -0.64]}, "log10_rate_constant_per_s": {"rev-vdW-DF2": [-30.5, -21.8, -15.8], "r²SCAN+rVV10": [-29.8, -21.2, -15.3], "optB88-vdW": [-29.0, -20.6, -14.7], "RPBE": [-9.8, -4.8, -1.3], "range": [20.7, 17.0, 14.5], "range_without_RPBE": [1.5, 1.2, 1.1]}}, "in_rev-vdW-DF2": {"bonded": "Mo to 3 Mo and 2 Si; I to 1 Mo and 1 Si; I to 1 Mo; O to 1 Mo and 1 Si", "bonds_to_the_slab_Å": {"Mo1–Si(s)": [2.42, 2.66], "Mo1–Mo(s)": [2.7, 2.75, 2.97], "I2–Si(s)": [2.97], "I2–Mo(s)": [3.06], "I3–Mo(s)": [2.97], "O4–Si(s)": [1.74], "O4–Mo(s)": [2.17]}, "own_bonds_Å": {"Mo1–I2": 2.99, "Mo1–I3": 2.85, "Mo1–O4": 2.04}, "bader_charge_e": -1.41, "bader_charges_e": {"Mo1": 0.65, "I2": -0.35, "I3": -0.37, "O4": -1.33}, "work_function_eV": {"clean": 4.7, "with_it": 4.92}, "d_band_centre_of_the_bonded_atoms_when_clean_eV": -0.33, "largest_move_of_a_slab_atom_Å": 0.17, "wavenumbers_cm-1": "43 54 59 74 89 96 155 182 203 317 439 519", "poses_and_their_eV_above_it_on_the_structures_mesh": [["Mo to 3 Mo and 2 Si; I to 1 Mo and 1 Si; I to 1 Mo; O to 1 Mo and 1 Si", 0.0], ["Mo to 4 Mo and 2 Si; I to 1 Mo (×2); O to 2 Mo and 1 Si", 0.41]], "structure_Å": "Mo1 0.00 0.00 0.96; I2 -2.70 -0.09 2.26; I3 0.64 -2.45 2.28; O4 -0.30 2.01 1.14; Mo(s) 0.60 -0.80 -1.60; Mo(s) -1.43 0.62 -1.57; Mo(s) 1.01 1.96 -0.60; Si(s) 2.52 -0.06 0.11; Si(s) -1.54 -1.59 -0.03; Mo(s) -3.87 -0.63 -0.51; Mo(s) 0.20 -3.47 -0.48; Si(s) -1.42 2.82 0.08"}, "run_times": ["a search for a fragment's poses with the learned potential PET-MAD (76 atoms): 618 s on 16 vCPUs (Intel Xeon).", "relaxations with a learned potential, and not DFT (76 atoms): 10 s on one shared H100.", "rev-vdW-DF2 relaxation of a slab, 3 runs (72 to 76 atoms): 31 to 184 s each on 16 vCPUs (AMD EPYC, Intel Xeon).", "rev-vdW-DF2 single point on a slab, with a search for lower electronic states, 3 runs (72 to 76 atoms): 19 to 259 s each on 16 vCPUs (AMD EPYC).", "r²SCAN+rVV10 single point on a slab, with a search for lower electronic states, 2 runs (72 to 76 atoms): 95 to 271 s each on 16 vCPUs (AMD EPYC, Intel Xeon).", "optB88-vdW single point on a slab, with a search for lower electronic states, 2 runs (72 to 76 atoms): 30 to 55 s each on 16 vCPUs (AMD EPYC).", "RPBE single point on a slab, with a search for lower electronic states, 2 runs (72 to 76 atoms): 39 to 149 s each on 16 vCPUs (AMD EPYC, Intel Xeon).", "rev-vdW-DF2 force constants of an adsorbate by finite differences in the DFT code (76 atoms): 274 s on 16 vCPUs (AMD EPYC)."]}